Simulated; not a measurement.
{"material": "amorphous MgZrO₃ on 4H-SiC", "family": "amorphous insulators on GaN and silicon carbide", "design": {"channel": "4H-SiC", "host": "Mg", "guest": "Zr", "share": 0.5, "nitrogen": 0}, "what": "one periodic stack of amorphous MgZrO₃ and 4H-SiC(0001), with two interfaces", "formula": "Mg21Zr21C120H24O75Si120", "method": "Quenched from the melt with the learned potential PET-MAD, and partly relaxed in r²SCAN with the channel's inner planes held. The barriers use this stack's line-up, HSE06 edges for the channel, and dielectric-dependent PBE0 edges for the vibrating glass. The channel is two mirrored halves, whose backs are capped with hydrogen and face each other across a gap.", "check_against_measurements": {"summary": "Barriers for holes were compared with 18 photoemission values from three groups, mostly of simple oxides on GaN. A change of insulator within one group's values was 0.63 eV off, against 1.03 eV for predicting no change, but among the metal oxides alone it was hardly better than predicting no change. Barriers for electrons failed the same check (1.6 eV off, no better than no change), and oxynitrides, the interface's own dipole and the other properties are unchecked.", "properties": {"barrier for holes": {"bar": "missed, with an error in a change of 0.63 eV, where 0.5 was allowed and predicting no change gives 1.03", "least_change_taken_as_resolved": "0.65 eV"}}, "failed": {"barrier for electrons": "an error in a change of 1.63 eV, against a bar of 0.50 and 1.60 for predicting no change"}}, "caveats": ["The hybrid's gaps of these glasses can miss those of real films by about 2 eV either way. Silica's is 9.9 eV against a measured 8.9 (Afanas'ev and Stesmans, 2000), and MgO's barriers on GaN are 2.3 eV for holes and 0.1 for electrons, against a measured 1.2 and 2.8 (Supardan and colleagues, 2019)."], "caution": "Some of these results are doubtful; see the notes after them.", "quench_ps": 14.1, "barriers_ev": {"electrons": 0.186, "holes": 2.64}, "r2scan_gap_at_one_k_point_ev": 2.629, "largest_force_left_ev_angstrom": 0.183, "structure_from_learned_potential": {"lattice_angstrom": [[9.228, 5.328, 0.0], [-9.228, 5.328, 0.0], [0.0, 0.0, 43.78]], "sites_fractional": [["Si", 0.002, 0.5012, 0.6273], ["Si", 0.1668, 0.8333, 0.6267], ["Si", 0.9995, 0.0034, 0.6264], ["Si", 0.1683, 0.3318, 0.6267], ["Si", 0.335, 0.6694, 0.6269], ["Si", 0.3338, 0.1683, 0.6268], ["Si", 0.5016, 0.5023, 0.6265], ["Si", 0.6669, 0.8352, 0.6266], ["Si", 0.4971, 0.9988, 0.6251], ["Si", 0.6671, 0.3348, 0.6259], ["Si", 0.8373, 0.6687, 0.6267], ["Si", 0.8273, 0.1691, 0.6246], ["C", 0.1681, 0.6671, 0.6118], ["C", 0.3323, 0.0015, 0.612], ["C", 0.1679, 0.1673, 0.6118], ["C", 0.3342, 0.5014, 0.6127], ["C", 0.5002, 0.8339, 0.6117], ["C", 0.5005, 0.3357, 0.6122], ["C", 0.668, 0.6681, 0.6124], ["C", 0.8317, 0.002, 0.6118], ["C", 0.6619, 0.1672, 0.6108], ["C", 0.8347, 0.5, 0.612], ["C", 0.0011, 0.8364, 0.6123], ["C", 0.001, 0.3333, 0.6125], ["Si", 0.1669, 0.6666, 0.5688], ["Si", 0.3328, 0.0002, 0.5687], ["Si", 0.1668, 0.1666, 0.5687], ["Si", 0.3334, 0.5003, 0.5689], ["Si", 0.4997, 0.8332, 0.5685], ["Si", 0.5001, 0.3339, 0.5687], ["Si", 0.6668, 0.6667, 0.5689], ["Si", 0.8329, 0.0, 0.5686], ["Si", 0.6657, 0.1669, 0.568], ["Si", 0.8337, 0.5, 0.5688], ["Si", 0.0003, 0.8339, 0.5689], ["Si", 0.0005, 0.3335, 0.5689], ["C", 0.1667, 0.5, 0.5542], ["C", 0.3333, 0.8333, 0.5542], ["C", 0.1667, 1.0, 0.5542], ["C", 0.3333, 0.3333, 0.5542], ["C", 0.5, 0.6667, 0.5542], ["C", 0.5, 0.1667, 0.5542], ["C", 0.6667, 0.5, 0.5542], ["C", 0.8333, 0.8333, 0.5542], ["C", 0.6667, 1.0, 0.5542], ["C", 0.8333, 0.3333, 0.5542], ["C", 0.0, 0.6667, 0.5542], ["C", 0.0, 0.1667, 0.5542], ["Si", 0.1667, 0.5, 0.5109], ["Si", 0.3333, 0.8333, 0.5109], ["Si", 0.1667, 1.0, 0.5109], ["Si", 0.3333, 0.3333, 0.5109], ["Si", 0.5, 0.6667, 0.5109], ["Si", 0.5, 0.1667, 0.5109], ["Si", 0.6667, 0.5, 0.5109], ["Si", 0.8333, 0.8333, 0.5109], ["Si", 0.6667, 1.0, 0.5109], ["Si", 0.8333, 0.3333, 0.5109], ["Si", 0.0, 0.6667, 0.5109], ["Si", 0.0, 0.1667, 0.5109], ["C", 0.1667, 0.6667, 0.4965], ["C", 0.3333, 0.0, 0.4965], ["C", 0.1667, 0.1667, 0.4965], ["C", 0.3333, 0.5, 0.4965], ["C", 0.5, 0.8333, 0.4965], ["C", 0.5, 0.3333, 0.4965], ["C", 0.6667, 0.6667, 0.4965], ["C", 0.8333, 0.0, 0.4965], ["C", 0.6667, 0.1667, 0.4965], ["C", 0.8333, 0.5, 0.4965], ["C", 0.0, 0.8333, 0.4965], ["C", 0.0, 0.3333, 0.4965], ["Si", 0.1667, 0.6667, 0.4534], ["Si", 0.3333, 0.0, 0.4534], ["Si", 0.1667, 0.1667, 0.4534], ["Si", 0.3333, 0.5, 0.4534], ["Si", 0.5, 0.8333, 0.4534], ["Si", 0.5, 0.3333, 0.4534], ["Si", 0.6667, 0.6667, 0.4534], ["Si", 0.8333, 0.0, 0.4534], ["Si", 0.6667, 0.1667, 0.4534], ["Si", 0.8333, 0.5, 0.4534], ["Si", 0.0, 0.8333, 0.4534], ["Si", 0.0, 0.3333, 0.4534], ["C", 1.0, 0.5, 0.4392], ["C", 0.1667, 0.8333, 0.4392], ["C", 0.0, 0.0, 0.4392], ["C", 0.1667, 0.3333, 0.4392], ["C", 0.3333, 0.6667, 0.4392], ["C", 0.3333, 0.1667, 0.4392], ["C", 0.5, 0.5, 0.4392], ["C", 0.6667, 0.8333, 0.4392], ["C", 0.5, 1.0, 0.4392], ["C", 0.6667, 0.3333, 0.4392], ["C", 0.8333, 0.6667, 0.4392], ["C", 0.8333, 0.1667, 0.4392], ["Si", 1.0, 0.5, 0.3959], ["Si", 0.1667, 0.8333, 0.3959], ["Si", 0.0, 0.0, 0.3959], ["Si", 0.1667, 0.3333, 0.3959], ["Si", 0.3333, 0.6667, 0.3959], ["Si", 0.3333, 0.1667, 0.3959], ["Si", 0.5, 0.5, 0.3959], ["Si", 0.6667, 0.8333, 0.3959], ["Si", 0.5, 1.0, 0.3959], ["Si", 0.6667, 0.3333, 0.3959], ["Si", 0.8333, 0.6667, 0.3959], ["Si", 0.8333, 0.1667, 0.3959], ["C", 0.1667, 0.6667, 0.3815], ["C", 0.3333, 0.0, 0.3815], ["C", 0.1667, 0.1667, 0.3815], ["C", 0.3333, 0.5, 0.3815], ["C", 0.5, 0.8333, 0.3815], ["C", 0.5, 0.3333, 0.3815], ["C", 0.6667, 0.6667, 0.3815], ["C", 0.8333, 0.0, 0.3815], ["C", 0.6667, 0.1667, 0.3815], ["C", 0.8333, 0.5, 0.3815], ["C", 0.0, 0.8333, 0.3815], ["C", 0.0, 0.3333, 0.3815], ["H", 0.1667, 0.6667, 0.3571], ["H", 0.3333, 0.0, 0.3571], ["H", 0.1667, 0.1667, 0.3571], ["H", 0.3333, 0.5, 0.3571], ["H", 0.5, 0.8333, 0.3571], ["H", 0.5, 0.3333, 0.3571], ["H", 0.6667, 0.6667, 0.3571], ["H", 0.8333, 0.0, 0.3571], ["H", 0.6667, 0.1667, 0.3571], ["H", 0.8333, 0.5, 0.3571], ["H", 0.0, 0.8333, 0.3571], ["H", 0.0, 0.3333, 0.3571], ["Si", 0.9999, 0.4996, 0.9992], ["Si", 0.1685, 0.8368, 0.0001], ["Si", 0.9994, 0.0003, 0.9993], ["Si", 0.1652, 0.3336, 0.0003], ["Si", 0.3312, 0.6671, 0.9986], ["Si", 0.3343, 0.1675, 0.0029], ["Si", 0.5028, 0.5015, 0.0], ["Si", 0.6708, 0.8357, 0.9981], ["Si", 0.4999, 0.0, 0.9986], ["Si", 0.6661, 0.3341, 0.0001], ["Si", 0.8394, 0.6712, 0.0005], ["Si", 0.8333, 0.1688, 0.9988], ["C", 0.1656, 0.6675, 0.0137], ["C", 0.3355, 0.0002, 0.0146], ["C", 0.1656, 0.1674, 0.0144], ["C", 0.3336, 0.5011, 0.0133], ["C", 0.5008, 0.8335, 0.0128], ["C", 0.5012, 0.335, 0.0153], ["C", 0.6697, 0.669, 0.0138], ["C", 0.8343, 0.0028, 0.0134], ["C", 0.666, 0.1662, 0.0134], ["C", 0.8345, 0.5009, 0.0139], ["C", 0.0032, 0.837, 0.0146], ["C", 0.9994, 0.3336, 0.014], ["Si", 0.1664, 0.6667, 0.0572], ["Si", 0.3341, 0.9996, 0.0578], ["Si", 0.1659, 0.1667, 0.0577], ["Si", 0.3334, 0.5005, 0.0571], ["Si", 0.5004, 0.8335, 0.0567], ["Si", 0.5006, 0.334, 0.058], ["Si", 0.6673, 0.6673, 0.0571], ["Si", 0.8333, 0.0005, 0.057], ["Si", 0.6663, 0.1661, 0.0571], ["Si", 0.8336, 0.5002, 0.0573], ["Si", 0.0006, 0.834, 0.0576], ["Si", 0.9997, 0.3332, 0.0574], ["C", 0.1667, 0.5, 0.0718], ["C", 0.3333, 0.8333, 0.0718], ["C", 0.1667, 1.0, 0.0718], ["C", 0.3333, 0.3333, 0.0718], ["C", 0.5, 0.6667, 0.0718], ["C", 0.5, 0.1667, 0.0718], ["C", 0.6667, 0.5, 0.0718], ["C", 0.8333, 0.8333, 0.0718], ["C", 0.6667, 1.0, 0.0718], ["C", 0.8333, 0.3333, 0.0718], ["C", 0.0, 0.6667, 0.0718], ["C", 0.0, 0.1667, 0.0718], ["Si", 0.1667, 0.5, 0.115], ["Si", 0.3333, 0.8333, 0.115], ["Si", 0.1667, 1.0, 0.115], ["Si", 0.3333, 0.3333, 0.115], ["Si", 0.5, 0.6667, 0.115], ["Si", 0.5, 0.1667, 0.115], ["Si", 0.6667, 0.5, 0.115], ["Si", 0.8333, 0.8333, 0.115], ["Si", 0.6667, 1.0, 0.115], ["Si", 0.8333, 0.3333, 0.115], ["Si", 0.0, 0.6667, 0.115], ["Si", 0.0, 0.1667, 0.115], ["C", 0.1667, 0.6667, 0.1294], ["C", 0.3333, 0.0, 0.1294], ["C", 0.1667, 0.1667, 0.1294], ["C", 0.3333, 0.5, 0.1294], ["C", 0.5, 0.8333, 0.1294], ["C", 0.5, 0.3333, 0.1294], ["C", 0.6667, 0.6667, 0.1294], ["C", 0.8333, 0.0, 0.1294], ["C", 0.6667, 0.1667, 0.1294], ["C", 0.8333, 0.5, 0.1294], ["C", 0.0, 0.8333, 0.1294], ["C", 0.0, 0.3333, 0.1294], ["Si", 0.1667, 0.6667, 0.1725], ["Si", 0.3333, 0.0, 0.1725], ["Si", 0.1667, 0.1667, 0.1725], ["Si", 0.3333, 0.5, 0.1725], ["Si", 0.5, 0.8333, 0.1725], ["Si", 0.5, 0.3333, 0.1725], ["Si", 0.6667, 0.6667, 0.1725], ["Si", 0.8333, 0.0, 0.1725], ["Si", 0.6667, 0.1667, 0.1725], ["Si", 0.8333, 0.5, 0.1725], ["Si", 0.0, 0.8333, 0.1725], ["Si", 0.0, 0.3333, 0.1725], ["C", 1.0, 0.5, 0.1868], ["C", 0.1667, 0.8333, 0.1868], ["C", 0.0, 0.0, 0.1868], ["C", 0.1667, 0.3333, 0.1868], ["C", 0.3333, 0.6667, 0.1868], ["C", 0.3333, 0.1667, 0.1868], ["C", 0.5, 0.5, 0.1868], ["C", 0.6667, 0.8333, 0.1868], ["C", 0.5, 1.0, 0.1868], ["C", 0.6667, 0.3333, 0.1868], ["C", 0.8333, 0.6667, 0.1868], ["C", 0.8333, 0.1667, 0.1868], ["Si", 1.0, 0.5, 0.23], ["Si", 0.1667, 0.8333, 0.23], ["Si", 0.0, 0.0, 0.23], ["Si", 0.1667, 0.3333, 0.23], ["Si", 0.3333, 0.6667, 0.23], ["Si", 0.3333, 0.1667, 0.23], ["Si", 0.5, 0.5, 0.23], ["Si", 0.6667, 0.8333, 0.23], ["Si", 0.5, 1.0, 0.23], ["Si", 0.6667, 0.3333, 0.23], ["Si", 0.8333, 0.6667, 0.23], ["Si", 0.8333, 0.1667, 0.23], ["C", 0.1667, 0.6667, 0.2445], ["C", 0.3333, 0.0, 0.2445], ["C", 0.1667, 0.1667, 0.2445], ["C", 0.3333, 0.5, 0.2445], ["C", 0.5, 0.8333, 0.2445], ["C", 0.5, 0.3333, 0.2445], ["C", 0.6667, 0.6667, 0.2445], ["C", 0.8333, 0.0, 0.2445], ["C", 0.6667, 0.1667, 0.2445], ["C", 0.8333, 0.5, 0.2445], ["C", 0.0, 0.8333, 0.2445], ["C", 0.0, 0.3333, 0.2445], ["H", 0.1667, 0.6667, 0.2689], ["H", 0.3333, 0.0, 0.2689], ["H", 0.1667, 0.1667, 0.2689], ["H", 0.3333, 0.5, 0.2689], ["H", 0.5, 0.8333, 0.2689], ["H", 0.5, 0.3333, 0.2689], ["H", 0.6667, 0.6667, 0.2689], ["H", 0.8333, 0.0, 0.2689], ["H", 0.6667, 0.1667, 0.2689], ["H", 0.8333, 0.5, 0.2689], ["H", 0.0, 0.8333, 0.2689], ["H", 0.0, 0.3333, 0.2689], ["O", 0.2079, 0.7705, 0.7753], ["Zr", 0.3329, 0.3129, 0.6969], ["Zr", 0.6139, 0.7049, 0.882], ["Zr", 0.8512, 0.098, 0.8692], ["Zr", 0.9002, 0.0995, 0.6913], ["O", 0.4892, 0.9945, 0.6631], ["O", 0.6826, 0.3134, 0.7877], ["O", 0.2711, 0.839, 0.9042], ["O", 0.881, 0.9765, 0.8343], ["O", 0.5692, 0.7488, 0.8327], ["O", 0.1781, 0.3306, 0.6645], ["Mg", 0.9052, 0.3179, 0.7489], ["O", 0.9609, 0.6948, 0.8963], ["O", 0.0461, 0.9427, 0.7726], ["Zr", 0.6928, 0.4447, 0.7507], ["Mg", 0.6687, 0.1933, 0.9361], ["Mg", 0.4372, 0.5257, 0.834], ["O", 0.5292, 0.3583, 0.7171], ["O", 0.8357, 0.1861, 0.9607], ["Zr", 0.8962, 0.8395, 0.9287], ["O", 0.994, 0.8027, 0.8286], ["O", 0.6764, 0.8405, 0.961], ["O", 0.3348, 0.4993, 0.7137], ["O", 0.3307, 0.1657, 0.9655], ["O", 0.0305, 0.4745, 0.7814], ["Mg", 0.6866, 0.5136, 0.6866], ["O", 0.7356, 0.8101, 0.7737], ["O", 0.3242, 0.6729, 0.9611], ["O", 0.8069, 0.9157, 0.8947], ["O", 0.4766, 0.7769, 0.7336], ["O", 0.347, 0.6763, 0.665], ["Zr", 0.224, 0.9493, 0.7514], ["O", 0.4151, 0.0234, 0.7235], ["Mg", 0.3807, 0.1148, 0.8274], ["O", 0.5702, 0.2507, 0.8463], ["O", 0.9934, 0.0215, 0.6633], ["O", 0.8667, 0.1432, 0.7705], ["O", 0.5001, 0.1231, 0.9066], ["Zr", 0.3083, 0.0242, 0.9317], ["O", 0.6608, 0.8315, 0.6641], ["Mg", 0.4741, 0.959, 0.8815], ["O", 0.6644, 0.337, 0.9628], ["Zr", 0.2799, 0.639, 0.7514], ["Mg", 0.0355, 0.1236, 0.7548], ["Mg", 0.325, 0.8391, 0.6885], ["O", 0.4043, 0.334, 0.8224], ["O", 0.9295, 0.2669, 0.8379], ["O", 0.6988, 0.6658, 0.9168], ["Zr", 0.6971, 0.9602, 0.755], ["O", 0.2458, 0.5013, 0.8414], ["O", 0.8512, 0.6784, 0.9629], ["Zr", 0.5222, 0.684, 0.6956], ["Zr", 0.0041, 0.3258, 0.931], ["O", 0.6807, 0.5987, 0.8434], ["O", 0.8482, 0.4713, 0.8349], ["Mg", 0.1482, 0.4724, 0.6893], ["O", 0.0945, 0.5171, 0.9048], ["O", 0.6772, 0.6691, 0.7175], ["O", 0.9913, 0.9885, 0.9621], ["O", 0.7121, 0.2708, 0.7329], ["Mg", 0.1651, 0.1452, 0.8858], ["Zr", 0.1407, 0.8496, 0.8683], ["Mg", 0.1571, 0.6746, 0.9388], ["Zr", 0.908, 0.4967, 0.8808], ["O", 0.161, 0.3293, 0.9618], ["O", 0.1047, 0.6496, 0.851], ["O", 0.0728, 0.842, 0.7203], ["O", 0.3643, 0.1202, 0.7819], ["O", 0.3367, 0.2306, 0.9096], ["O", 0.0089, 0.4954, 0.9615], ["Zr", 0.6034, 0.1562, 0.6943], ["Zr", 0.3516, 0.3215, 0.7771], ["O", 0.0397, 0.2125, 0.8974], ["O", 0.8455, 0.6623, 0.6634], ["O", 0.3396, 0.1824, 0.6643], ["O", 0.694, 0.0374, 0.7117], ["O", 0.0118, 0.5053, 0.6643], ["O", 0.5587, 0.4801, 0.7772], ["Mg", 0.5142, 0.8971, 0.8241], ["O", 0.1109, 0.9636, 0.9074], ["O", 0.6534, 0.0437, 0.8544], ["O", 0.5042, 0.4899, 0.9627], ["O", 0.4612, 0.49, 0.88], ["Mg", 0.0697, 0.0203, 0.8157], ["O", 0.5666, 0.9854, 0.7845], ["Zr", 0.0078, 0.6347, 0.8075], ["O", 0.1775, 0.8465, 0.9622], ["Mg", 0.5023, 0.8167, 0.942], ["O", 0.1762, 0.6438, 0.7154], ["O", 0.4968, 0.0004, 0.9598], ["O", 0.2356, 0.1955, 0.7361], ["Mg", 0.333, 0.3342, 0.9453], ["O", 0.1358, 0.2113, 0.7958], ["Mg", 0.2593, 0.6287, 0.8757], ["Zr", 0.1053, 0.3732, 0.8112], ["O", 0.8035, 0.1717, 0.6619], ["O", 0.2008, 0.0595, 0.8504], ["O", 0.7071, 0.4306, 0.9021], ["Mg", 0.6363, 0.4265, 0.8177], ["O", 0.0138, 0.2814, 0.7166], ["O", 0.8466, 0.6375, 0.7813], ["O", 0.5053, 0.5046, 0.6654], ["O", 0.474, 0.7722, 0.8957], ["Mg", 0.7355, 0.24, 0.8258], ["Zr", 0.5185, 0.3268, 0.8826], ["Mg", 0.6847, 0.5117, 0.9428], ["O", 0.291, 0.4839, 0.7787], ["Mg", 0.5451, 0.1344, 0.7644], ["O", 0.8872, 0.9695, 0.7271], ["Mg", 0.0117, 0.6691, 0.689], ["Zr", 0.7769, 0.773, 0.8162], ["O", 0.17, 0.8249, 0.6635], ["Zr", 0.8782, 0.7791, 0.7404], ["O", 0.8511, 0.5725, 0.7218], ["O", 0.8301, 0.2696, 0.9015], ["O", 0.3533, 0.9197, 0.8441], ["O", 0.6618, 0.3297, 0.6641]]}, "structure_after_r2scan": {"lattice_angstrom": [[9.228, 5.328, 0.0], [-9.228, 5.328, 0.0], [0.0, 0.0, 43.78]], "sites_fractional": [["Si", 0.001, 0.5021, 0.6259], ["Si", 0.1672, 0.8311, 0.6273], ["Si", 0.9994, 0.0003, 0.6265], ["Si", 0.1691, 0.3321, 0.6259], ["Si", 0.3341, 0.6682, 0.6257], ["Si", 0.3342, 0.1654, 0.6262], ["Si", 0.498, 0.499, 0.626], ["Si", 0.665, 0.8324, 0.6264], ["Si", 0.4997, 0.0003, 0.625], ["Si", 0.6673, 0.3337, 0.6259], ["Si", 0.8336, 0.6663, 0.6261], ["Si", 0.8339, 0.1713, 0.6251], ["C", 0.1678, 0.6669, 0.6114], ["C", 0.3324, 0.9991, 0.612], ["C", 0.1677, 0.1656, 0.612], ["C", 0.3334, 0.5004, 0.6119], ["C", 0.5006, 0.8342, 0.6115], ["C", 0.5, 0.3336, 0.612], ["C", 0.6655, 0.6659, 0.6122], ["C", 0.8319, 0.0008, 0.6121], ["C", 0.6661, 0.1674, 0.6114], ["C", 0.8331, 0.4993, 0.6114], ["C", 0.0009, 0.8338, 0.6126], ["C", 0.0028, 0.3349, 0.6118], ["Si", 0.1669, 0.6668, 0.5686], ["Si", 0.3326, 0.9995, 0.5687], ["Si", 0.1668, 0.1662, 0.5687], ["Si", 0.3333, 0.5001, 0.5686], ["Si", 0.5001, 0.8335, 0.5684], ["Si", 0.5001, 0.3335, 0.5687], ["Si", 0.6663, 0.6664, 0.5688], ["Si", 0.8328, 0.9999, 0.5687], ["Si", 0.6664, 0.1668, 0.5683], ["Si", 0.8331, 0.4997, 0.5685], ["Si", 0.0005, 0.8335, 0.5691], ["Si", 0.0009, 0.3338, 0.5686], ["C", 0.1667, 0.5, 0.5542], ["C", 0.3333, 0.8333, 0.5542], ["C", 0.1667, 1.0, 0.5542], ["C", 0.3333, 0.3333, 0.5542], ["C", 0.5, 0.6667, 0.5542], ["C", 0.5, 0.1667, 0.5542], ["C", 0.6667, 0.5, 0.5542], ["C", 0.8333, 0.8333, 0.5542], ["C", 0.6667, 1.0, 0.5542], ["C", 0.8333, 0.3333, 0.5542], ["C", 0.0, 0.6667, 0.5542], ["C", 0.0, 0.1667, 0.5542], ["Si", 0.1667, 0.5, 0.5109], ["Si", 0.3333, 0.8333, 0.5109], ["Si", 0.1667, 1.0, 0.5109], ["Si", 0.3333, 0.3333, 0.5109], ["Si", 0.5, 0.6667, 0.5109], ["Si", 0.5, 0.1667, 0.5109], ["Si", 0.6667, 0.5, 0.5109], ["Si", 0.8333, 0.8333, 0.5109], ["Si", 0.6667, 1.0, 0.5109], ["Si", 0.8333, 0.3333, 0.5109], ["Si", 0.0, 0.6667, 0.5109], ["Si", 0.0, 0.1667, 0.5109], ["C", 0.1667, 0.6667, 0.4965], ["C", 0.3333, 0.0, 0.4965], ["C", 0.1667, 0.1667, 0.4965], ["C", 0.3333, 0.5, 0.4965], ["C", 0.5, 0.8333, 0.4965], ["C", 0.5, 0.3333, 0.4965], ["C", 0.6667, 0.6667, 0.4965], ["C", 0.8333, 0.0, 0.4965], ["C", 0.6667, 0.1667, 0.4965], ["C", 0.8333, 0.5, 0.4965], ["C", 0.0, 0.8333, 0.4965], ["C", 0.0, 0.3333, 0.4965], ["Si", 0.1667, 0.6667, 0.4534], ["Si", 0.3333, 0.0, 0.4534], ["Si", 0.1667, 0.1667, 0.4534], ["Si", 0.3333, 0.5, 0.4534], ["Si", 0.5, 0.8333, 0.4534], ["Si", 0.5, 0.3333, 0.4534], ["Si", 0.6667, 0.6667, 0.4534], ["Si", 0.8333, 0.0, 0.4534], ["Si", 0.6667, 0.1667, 0.4534], ["Si", 0.8333, 0.5, 0.4534], ["Si", 0.0, 0.8333, 0.4534], ["Si", 0.0, 0.3333, 0.4534], ["C", 1.0, 0.5, 0.4392], ["C", 0.1667, 0.8333, 0.4392], ["C", 0.0, 0.0, 0.4392], ["C", 0.1667, 0.3333, 0.4392], ["C", 0.3333, 0.6667, 0.4392], ["C", 0.3333, 0.1667, 0.4392], ["C", 0.5, 0.5, 0.4392], ["C", 0.6667, 0.8333, 0.4392], ["C", 0.5, 1.0, 0.4392], ["C", 0.6667, 0.3333, 0.4392], ["C", 0.8333, 0.6667, 0.4392], ["C", 0.8333, 0.1667, 0.4392], ["Si", 1.0, 0.5, 0.3959], ["Si", 0.1667, 0.8333, 0.3959], ["Si", 0.0, 0.0, 0.3959], ["Si", 0.1667, 0.3333, 0.3959], ["Si", 0.3333, 0.6667, 0.3959], ["Si", 0.3333, 0.1667, 0.3959], ["Si", 0.5, 0.5, 0.3959], ["Si", 0.6667, 0.8333, 0.3959], ["Si", 0.5, 1.0, 0.3959], ["Si", 0.6667, 0.3333, 0.3959], ["Si", 0.8333, 0.6667, 0.3959], ["Si", 0.8333, 0.1667, 0.3959], ["C", 0.1667, 0.6667, 0.3815], ["C", 0.3333, 0.0, 0.3815], ["C", 0.1667, 0.1667, 0.3815], ["C", 0.3333, 0.5, 0.3815], ["C", 0.5, 0.8333, 0.3815], ["C", 0.5, 0.3333, 0.3815], ["C", 0.6667, 0.6667, 0.3815], ["C", 0.8333, 0.0, 0.3815], ["C", 0.6667, 0.1667, 0.3815], ["C", 0.8333, 0.5, 0.3815], ["C", 0.0, 0.8333, 0.3815], ["C", 0.0, 0.3333, 0.3815], ["H", 0.1667, 0.6667, 0.3571], ["H", 0.3333, 0.0, 0.3571], ["H", 0.1667, 0.1667, 0.3571], ["H", 0.3333, 0.5, 0.3571], ["H", 0.5, 0.8333, 0.3571], ["H", 0.5, 0.3333, 0.3571], ["H", 0.6667, 0.6667, 0.3571], ["H", 0.8333, 0.0, 0.3571], ["H", 0.6667, 0.1667, 0.3571], ["H", 0.8333, 0.5, 0.3571], ["H", 0.0, 0.8333, 0.3571], ["H", 0.0, 0.3333, 0.3571], ["Si", 0.9985, 0.4976, 0.9995], ["Si", 0.1669, 0.8346, 0.0005], ["Si", 0.9986, 0.9996, 0.0001], ["Si", 0.1635, 0.3318, 0.0002], ["Si", 0.3298, 0.6651, 0.9988], ["Si", 0.3332, 0.165, 0.0027], ["Si", 0.5006, 0.4985, 0.9999], ["Si", 0.6707, 0.8338, 0.9986], ["Si", 0.4994, 0.9982, 0.9988], ["Si", 0.665, 0.3325, 0.0002], ["Si", 0.8374, 0.6695, 0.0006], ["Si", 0.8316, 0.1669, 0.9995], ["C", 0.1647, 0.6658, 0.0139], ["C", 0.3346, 0.9985, 0.0147], ["C", 0.1654, 0.1665, 0.0145], ["C", 0.3323, 0.4994, 0.0133], ["C", 0.5003, 0.8316, 0.0128], ["C", 0.4998, 0.3329, 0.0153], ["C", 0.6677, 0.6665, 0.0138], ["C", 0.8331, 0.0013, 0.0139], ["C", 0.6649, 0.165, 0.0138], ["C", 0.8335, 0.4998, 0.014], ["C", 0.0017, 0.8352, 0.0148], ["C", 0.9984, 0.332, 0.0143], ["Si", 0.1661, 0.6663, 0.0572], ["Si", 0.3339, 0.9994, 0.0577], ["Si", 0.1659, 0.1666, 0.0577], ["Si", 0.3331, 0.5, 0.057], ["Si", 0.5002, 0.833, 0.0567], ["Si", 0.5003, 0.3335, 0.0578], ["Si", 0.6667, 0.6666, 0.0572], ["Si", 0.833, 0.0003, 0.0572], ["Si", 0.666, 0.1659, 0.0572], ["Si", 0.8335, 0.5, 0.0573], ["Si", 0.0003, 0.8336, 0.0577], ["Si", 0.9996, 0.3329, 0.0574], ["C", 0.1667, 0.5, 0.0718], ["C", 0.3333, 0.8333, 0.0718], ["C", 0.1667, 1.0, 0.0718], ["C", 0.3333, 0.3333, 0.0718], ["C", 0.5, 0.6667, 0.0718], ["C", 0.5, 0.1667, 0.0718], ["C", 0.6667, 0.5, 0.0718], ["C", 0.8333, 0.8333, 0.0718], ["C", 0.6667, 1.0, 0.0718], ["C", 0.8333, 0.3333, 0.0718], ["C", 0.0, 0.6667, 0.0718], ["C", 0.0, 0.1667, 0.0718], ["Si", 0.1667, 0.5, 0.115], ["Si", 0.3333, 0.8333, 0.115], ["Si", 0.1667, 1.0, 0.115], ["Si", 0.3333, 0.3333, 0.115], ["Si", 0.5, 0.6667, 0.115], ["Si", 0.5, 0.1667, 0.115], ["Si", 0.6667, 0.5, 0.115], ["Si", 0.8333, 0.8333, 0.115], ["Si", 0.6667, 1.0, 0.115], ["Si", 0.8333, 0.3333, 0.115], ["Si", 0.0, 0.6667, 0.115], ["Si", 0.0, 0.1667, 0.115], ["C", 0.1667, 0.6667, 0.1294], ["C", 0.3333, 0.0, 0.1294], ["C", 0.1667, 0.1667, 0.1294], ["C", 0.3333, 0.5, 0.1294], ["C", 0.5, 0.8333, 0.1294], ["C", 0.5, 0.3333, 0.1294], ["C", 0.6667, 0.6667, 0.1294], ["C", 0.8333, 0.0, 0.1294], ["C", 0.6667, 0.1667, 0.1294], ["C", 0.8333, 0.5, 0.1294], ["C", 0.0, 0.8333, 0.1294], ["C", 0.0, 0.3333, 0.1294], ["Si", 0.1667, 0.6667, 0.1725], ["Si", 0.3333, 0.0, 0.1725], ["Si", 0.1667, 0.1667, 0.1725], ["Si", 0.3333, 0.5, 0.1725], ["Si", 0.5, 0.8333, 0.1725], ["Si", 0.5, 0.3333, 0.1725], ["Si", 0.6667, 0.6667, 0.1725], ["Si", 0.8333, 0.0, 0.1725], ["Si", 0.6667, 0.1667, 0.1725], ["Si", 0.8333, 0.5, 0.1725], ["Si", 0.0, 0.8333, 0.1725], ["Si", 0.0, 0.3333, 0.1725], ["C", 1.0, 0.5, 0.1868], ["C", 0.1667, 0.8333, 0.1868], ["C", 0.0, 0.0, 0.1868], ["C", 0.1667, 0.3333, 0.1868], ["C", 0.3333, 0.6667, 0.1868], ["C", 0.3333, 0.1667, 0.1868], ["C", 0.5, 0.5, 0.1868], ["C", 0.6667, 0.8333, 0.1868], ["C", 0.5, 1.0, 0.1868], ["C", 0.6667, 0.3333, 0.1868], ["C", 0.8333, 0.6667, 0.1868], ["C", 0.8333, 0.1667, 0.1868], ["Si", 1.0, 0.5, 0.23], ["Si", 0.1667, 0.8333, 0.23], ["Si", 0.0, 0.0, 0.23], ["Si", 0.1667, 0.3333, 0.23], ["Si", 0.3333, 0.6667, 0.23], ["Si", 0.3333, 0.1667, 0.23], ["Si", 0.5, 0.5, 0.23], ["Si", 0.6667, 0.8333, 0.23], ["Si", 0.5, 1.0, 0.23], ["Si", 0.6667, 0.3333, 0.23], ["Si", 0.8333, 0.6667, 0.23], ["Si", 0.8333, 0.1667, 0.23], ["C", 0.1667, 0.6667, 0.2445], ["C", 0.3333, 0.0, 0.2445], ["C", 0.1667, 0.1667, 0.2445], ["C", 0.3333, 0.5, 0.2445], ["C", 0.5, 0.8333, 0.2445], ["C", 0.5, 0.3333, 0.2445], ["C", 0.6667, 0.6667, 0.2445], ["C", 0.8333, 0.0, 0.2445], ["C", 0.6667, 0.1667, 0.2445], ["C", 0.8333, 0.5, 0.2445], ["C", 0.0, 0.8333, 0.2445], ["C", 0.0, 0.3333, 0.2445], ["H", 0.1667, 0.6667, 0.2689], ["H", 0.3333, 0.0, 0.2689], ["H", 0.1667, 0.1667, 0.2689], ["H", 0.3333, 0.5, 0.2689], ["H", 0.5, 0.8333, 0.2689], ["H", 0.5, 0.3333, 0.2689], ["H", 0.6667, 0.6667, 0.2689], ["H", 0.8333, 0.0, 0.2689], ["H", 0.6667, 0.1667, 0.2689], ["H", 0.8333, 0.5, 0.2689], ["H", 0.0, 0.8333, 0.2689], ["H", 0.0, 0.3333, 0.2689], ["O", 0.1691, 0.7433, 0.7732], ["Zr", 0.3015, 0.2846, 0.696], ["Zr", 0.594, 0.6917, 0.8826], ["Zr", 0.8322, 0.0887, 0.8703], ["Zr", 0.8361, 0.0221, 0.6882], ["O", 0.4956, 0.0026, 0.6628], ["O", 0.6545, 0.2848, 0.788], ["O", 0.2549, 0.8309, 0.904], ["O", 0.8644, 0.9649, 0.8362], ["O", 0.5524, 0.7403, 0.8353], ["O", 0.1774, 0.3309, 0.6639], ["Mg", 0.906, 0.3015, 0.7451], ["O", 0.9454, 0.6794, 0.8939], ["O", 0.0175, 0.9232, 0.7722], ["Zr", 0.677, 0.4159, 0.75], ["Mg", 0.6572, 0.1837, 0.9372], ["Mg", 0.4233, 0.512, 0.8343], ["O", 0.5149, 0.3245, 0.7145], ["O", 0.8303, 0.1802, 0.9616], ["Zr", 0.8732, 0.842, 0.9308], ["O", 0.9745, 0.7885, 0.8282], ["O", 0.6796, 0.8377, 0.9611], ["O", 0.3391, 0.4666, 0.7184], ["O", 0.3278, 0.1609, 0.9653], ["O", 0.0132, 0.4548, 0.7854], ["Mg", 0.6694, 0.5077, 0.686], ["O", 0.7048, 0.7864, 0.7751], ["O", 0.3229, 0.6705, 0.9613], ["O", 0.7776, 0.9099, 0.8973], ["O", 0.3796, 0.7369, 0.7235], ["O", 0.3497, 0.6797, 0.6633], ["Zr", 0.1966, 0.9376, 0.7504], ["O", 0.3895, 0.0159, 0.7236], ["Mg", 0.3594, 0.1053, 0.8274], ["O", 0.5477, 0.2396, 0.8465], ["O", 0.989, 0.0082, 0.6636], ["O", 0.8461, 0.1264, 0.7706], ["O", 0.4857, 0.1137, 0.9075], ["Zr", 0.2882, 0.0135, 0.9313], ["O", 0.6625, 0.832, 0.6643], ["Mg", 0.4581, 0.95, 0.8817], ["O", 0.6633, 0.3348, 0.9631], ["Zr", 0.2209, 0.5937, 0.7516], ["Mg", 0.0112, 0.1018, 0.7513], ["Mg", 0.3394, 0.8428, 0.6879], ["O", 0.3836, 0.3223, 0.8197], ["O", 0.9148, 0.2589, 0.8398], ["O", 0.6901, 0.659, 0.9167], ["Zr", 0.6824, 0.9494, 0.7554], ["O", 0.2332, 0.4844, 0.8436], ["O", 0.8457, 0.678, 0.963], ["Zr", 0.4814, 0.6531, 0.6959], ["Zr", 0.9943, 0.3181, 0.9316], ["O", 0.6553, 0.5812, 0.8411], ["O", 0.8262, 0.4561, 0.8352], ["Mg", 0.0311, 0.3666, 0.6857], ["O", 0.084, 0.5079, 0.905], ["O", 0.6519, 0.6616, 0.7165], ["O", 0.9905, 0.9905, 0.9629], ["O", 0.7053, 0.2511, 0.7321], ["Mg", 0.1469, 0.1323, 0.8859], ["Zr", 0.1208, 0.8363, 0.8677], ["Mg", 0.1533, 0.6685, 0.939], ["Zr", 0.8964, 0.4846, 0.8801], ["O", 0.157, 0.3263, 0.9618], ["O", 0.0906, 0.6366, 0.8501], ["O", 0.0458, 0.8143, 0.7204], ["O", 0.3357, 0.0979, 0.7826], ["O", 0.3189, 0.2179, 0.9095], ["O", 0.0055, 0.4919, 0.9619], ["Zr", 0.5689, 0.1602, 0.6959], ["Zr", 0.3284, 0.3084, 0.7747], ["O", 0.0228, 0.1994, 0.8982], ["O", 0.8319, 0.6569, 0.6629], ["O", 0.3409, 0.1714, 0.664], ["O", 0.6483, 0.9994, 0.7124], ["O", 0.0021, 0.5052, 0.6629], ["O", 0.5375, 0.4524, 0.7732], ["Mg", 0.4944, 0.8841, 0.8244], ["O", 0.0887, 0.9495, 0.9077], ["O", 0.6359, 0.0376, 0.854], ["O", 0.4999, 0.4847, 0.9626], ["O", 0.4494, 0.4771, 0.8811], ["Mg", 0.0504, 0.0085, 0.8147], ["O", 0.5342, 0.9525, 0.7831], ["Zr", 0.9882, 0.619, 0.8072], ["O", 0.1747, 0.8414, 0.9627], ["Mg", 0.5015, 0.8137, 0.9426], ["O", 0.0622, 0.4874, 0.7242], ["O", 0.4984, 0.9958, 0.9603], ["O", 0.2162, 0.1623, 0.7353], ["Mg", 0.3272, 0.329, 0.945], ["O", 0.1136, 0.197, 0.7937], ["Mg", 0.2448, 0.6194, 0.8756], ["Zr", 0.0926, 0.3582, 0.8133], ["O", 0.8346, 0.1848, 0.6628], ["O", 0.1789, 0.0465, 0.8501], ["O", 0.6969, 0.4212, 0.9022], ["Mg", 0.6125, 0.4095, 0.816], ["O", 0.978, 0.2058, 0.7149], ["O", 0.8226, 0.6106, 0.7807], ["O", 0.4917, 0.4959, 0.6647], ["O", 0.4569, 0.7603, 0.8969], ["Mg", 0.7204, 0.2316, 0.8265], ["Zr", 0.5071, 0.3133, 0.884], ["Mg", 0.6831, 0.5082, 0.9427], ["O", 0.2754, 0.4755, 0.7804], ["Mg", 0.5138, 0.1061, 0.7656], ["O", 0.8535, 0.9354, 0.728], ["Mg", 0.9923, 0.6619, 0.687], ["Zr", 0.7588, 0.7623, 0.817], ["O", 0.1708, 0.8176, 0.6644], ["Zr", 0.8476, 0.7505, 0.7413], ["O", 0.8211, 0.5548, 0.7202], ["O", 0.8162, 0.2582, 0.903], ["O", 0.3347, 0.9085, 0.8447], ["O", 0.6599, 0.3284, 0.6638]]}, "definitions": "The barrier for holes is the channel's valence edge less the insulator's, and that for electrons is the insulator's conduction edge less the channel's. By our own rule, the glass's valence edge passes over one filled level for every 20 anions, which in oxides usually puts it 0.2 to 0.7 eV under the highest, and with nitrogen can put it further. Its conduction edge passes over up to as many empty levels that are spread over fewer than ten atoms.", "notes_on_the_results": {"known_limit": "Against 12 measured cases on GaN and SiC, ten of this method's conduction edges were within about 0.8 eV, as often high as low. MgO's was about 3 eV too low, and that of an oxide of Al and Ti 1.5 eV too high. So a change in the barrier for electrons between insulators was no better than predicting none. "}, "run_times": ["r²SCAN and HSE06 on the channel's crystal (8 atoms): 8 s on 16 vCPUs (Intel Xeon).", "melt, quench and vibrations of the glass with PET-MAD, 6 runs (110 atoms): 1,913 to 2,056 s each on 4 vCPUs (AMD EPYC).", "r²SCAN relaxation of the glass in the DFT code, 6 runs (110 atoms): 125 to 583 s each on 16 vCPUs (AMD EPYC).", "levels of the glass in the DFT code, once with HSE06 and twice with dielectric-dependent PBE0, 6 runs (110 atoms): 225 to 669 s each on 16 vCPUs (AMD EPYC).", "melt and quench of the insulator on the channel with PET-MAD, 10 runs (285 atoms): 1,089 to 1,690 s each on 16 vCPUs (AMD EPYC, Intel Xeon).", "r²SCAN relaxation of the stack in the DFT code, 10 runs (381 atoms): 170 to 395 s each on 16 vCPUs (AMD EPYC, Intel Xeon)."]}